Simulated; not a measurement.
{"formula": "PtAg2Zn6", "space_group": "C2/c", "property": "orbital make-up of the electronic states", "method": {"name": "r²SCAN, with Löwdin's projections of the states", "program": "our DFT code", "known_error": "In our tests on 61 crystals, our DFT code and VASP agreed within 0.05 eV on a centre and 1 point on a share nine times in ten, but another choice of orbitals often changes a share by 10 to 60% of itself, and typically moves a centre by 0.1 eV, or by 0.3 for an early metal's d and 0.7 for a metal's p."}, "notes": ["Our DFT code projects the states on free atoms' orbitals, made orthogonal by Löwdin's method, and our own script averages over energy, so counts and shares are approximate.", "A shell's centre is the mean energy of the middle 80% of its filled states, over all its element's atoms, and its marks are the means around their 10% and 90% points. Its count includes its share of the bonds, so a formally empty shell has one too.", "In our tests against measurement (in arXiv:1505.05245 and arXiv:2007.11150), r²SCAN put the d states of Zn and Cd 1.6 to 3.2 eV too high.", "Energies are from the Fermi level, and states are counted down to −12 eV, or −17 for Zn 3d. A shell may have gaps between its marks, so its centre is a mean and needn't be a level. Weight in a distant band can pull a mark far out, and the centre too.", "Densities of states are of both spins, and are converged to about 5%, except beside narrow peaks and in dips. Those at the Fermi level are averaged over about 0.1 eV, so beside a steep edge they take in its tail.", "These states are calculated without spin–orbit coupling, which would split Pt 5d."], "caution": "Some of these results are doubtful; see the notes after them.", "structure": {"cell": {"a": 12.715, "b": 9.13, "c": 4.657, "beta": 97.92}, "sites": [["Pt", "4e", 0, 0.1365, 0.25], ["Ag", "8f", 0.1723, 0.3796, 0.0737], ["Zn", "8f", 0.0544, 0.3749, 0.5269], ["Zn", "8f", 0.1041, 0.118, 0.8034], ["Zn", "8f", 0.2123, 0.1294, 0.3699]], "relaxed_in": "r²SCAN", "starting_structure": "a calculated one from the Alexandria database"}, "values": {"filled_shells": {"Pt 5d": {"electrons_per_atom": 9.4, "centre_eV": -3.75, "lower_mark_eV": -6.4, "upper_mark_eV": -2.2}, "Ag 4d": {"electrons_per_atom": 9.9, "centre_eV": -5.66, "lower_mark_eV": -7.2, "upper_mark_eV": -4.7}, "Zn 3d": {"electrons_per_atom": 10.0, "centre_eV": -7.92, "lower_mark_eV": -8.4, "upper_mark_eV": -7.2}}, "states_at_the_fermi_level_per_eV_per_atom": 0.24, "mean_states_per_eV_per_atom_in_ranges_from_the_fermi_level": {"−1.5 to 0 eV": 0.24, "−0.3 to 0 eV": 0.24, "0 to 0.3 eV": 0.23, "0 to 1.5 eV": 0.26}, "shares_at_the_fermi_level_percent": {"Pt 5d": 8, "Ag 4d": 3, "Zn 3d": 1, "the rest": 87}, "states_at_the_fermi_level_per_eV_per_atom_of_its_element": {"Pt 5d": 0.18, "Ag 4d": 0.032, "Zn 3d": 0.005}}, "ground_state": {"method": "r²SCAN", "program": "our DFT code", "energy_above_hull_meV_per_atom": 68, "magnetic_order": "none"}, "notes_on_the_results": {"notes": ["Within 1.5 eV of the Fermi level the density of states, per eV and atom and averaged over about 0.1 eV, is highest (0.30) at +1.45 eV. Within 1.5 eV of the Fermi level it is lowest (0.21) at −1.45 eV.", "The rest of the states lies in shells that aren't named, such as most elements' outer s, or in no orbital, as between the atoms. At the Fermi level it is so large that the named shells are a poor description. Most metals' empty p shells aren't projected on, so their neighbours' counts and shares take in part of that weight."]}, "run_times": {"this_property": ["Our DFT code, r²SCAN single point with density of states (18 atoms, 200 k-points, 1,134-point k-mesh for the density of states): 99 s on 16 vCPUs (Intel Xeon)."]}}